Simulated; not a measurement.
{"formula": "Zn3ScAlO6", "space_group": "R3m", "property": "second-order optical susceptibility", "method": {"name": "r²SCAN perturbation theory to third order, for the electrons at low frequency with the ions held", "program": "The DFT code for the response for the crystal's structure, with our own scripts for the figures over directions", "known_error": "In our tests on 17 crystals with gaps over 1.5 eV in r²SCAN, a main entry was typically 15% from the one measured with infrared light and at worst 3 times it, in NaNO₂, and small entries were far rougher."}, "notes": ["The response has local fields but no excitons, and keeps r²SCAN's own gap, which is about 2.6 eV on its k-mesh, though a mesh can miss the band edges.", "d is half of χ⁽²⁾, in Voigt's notation with x along a and z along c. Symmetry, and Kleinman's at low frequency, gives the entries that aren't listed, and all change sign in the inverted crystal.", "A powder's d is Kurtz and Perry's root mean square over orientations, which ignores phase matching. The largest d is a size, without its sign.", "Miller's ratio is the powder's d over the cube of the mean linear susceptibility.", "r²SCAN can make the gap of an oxide of Zn far too narrow and the electrons' response too large, as in our tests it made ZnO's d₃₃ three times what Zu et al. (arXiv:2304.14532) measured.", "The remaining notes are on the crystal's structure and ground state.", "The gap in r²SCAN is typically 20 to 30% too narrow, by our tests."], "structure": {"cell": {"a": 3.216, "c": 41.128}, "sites": [["Zn", "3a", 0, 0, 0], ["Zn", "3a", 0, 0, 0.1242], ["Zn", "3a", 0, 0, 0.5213], ["Sc", "3a", 0, 0, 0.2607], ["Al", "3a", 0, 0, 0.3954], ["O", "3a", 0, 0, 0.0621], ["O", "3a", 0, 0, 0.172], ["O", "3a", 0, 0, 0.3495], ["O", "3a", 0, 0, 0.4413], ["O", "3a", 0, 0, 0.5689], ["O", "3a", 0, 0, 0.9525]], "relaxed_in": "r²SCAN", "starting_structure": "a calculated one, made by putting other elements into a structure from the Materials Project or the Crystallography Open Database and relaxing it with the learned potential PET-OMat"}, "values": {"powder_d_pm_per_V": 0.91, "largest_d_with_pump_and_harmonic_polarised_alike_pm_per_V": 1.13, "light_polarised_for_that_d": "at θ = 56° from z and φ = −30° from x", "d_pm_per_V": {"d31": 0.92, "d22": 0.1, "d33": 0.03}, "refractive_indices_for_light_polarised": {"across c": 1.967, "along c": 1.932}, "miller_ratio_pm_per_V": 0.04}, "ground_state": {"method": "r²SCAN", "program": "dft", "energy_above_hull_meV_per_atom": 38, "magnetic_order": "none"}, "notes_on_the_results": {"notes": ["The structure was relaxed with older ones."]}, "run_times": {"this_property": ["r²SCAN DFPT Raman tensors and χ⁽²⁾ with their ground state (11 atoms, 100 k-points, further k-points of its own for the field's response): 4.3 min on 16 vCPUs (Intel Xeon)."]}}